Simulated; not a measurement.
{"formula": "YNiBi", "space_group": "F-43m", "property": "lattice thermal conductivity", "of": {"temperature_K": 600}, "method": {"name": "the phonons' Boltzmann equation with three-phonon, four-phonon and isotope scattering, and wave-like tunnelling between branches, on forces from r²SCAN", "program": "The DFT code, phono3py 4.13 and FourPhonon 1.3, with our own scripts for the force constants", "known_error": "In our test of r²SCAN near 300 K on 44 crystals that are bonded in three dimensions, it lay typically 13% above single crystals' measured values and 50% above polycrystals', and one in ten was off by a factor of 2."}, "notes": ["The crystal is taken as perfectly ordered, and any mixing of its elements on one kind of site, as in a solid solution, would usually lower the conductivity, and greatly if their masses differ widely.", "The conductivity is a mean over directions, for the perfect lattice as it is at 0 K, whether or not that survives to this temperature.", "The force constants were fitted to the forces in 78 randomly displaced supercells, with Born charges found by perturbation theory with r²SCAN.", "The strongest bonds set the cubic forces' share, which says little of a loosely held atom.", "The carriers' medians are weighted by the heat that each mode carries, and that of the free path needn't be the product of the other two. These medians follow whichever modes still carry the heat, so more scattering can raise them.", "Branches are counted from the lowest at each wavevector.", "The phonons' mesh has 4,913 wavevectors, and a listed mode's share of the heat is that of all its equivalent wavevectors together. The modes nearest Γ also stand for the longer waves that the mesh misses, so their shares, and those of the lowest frequencies, depend on the mesh.", "Tunnelling between branches is in the conductivity, and is left out of the shares of the heat and of the medians. Tunnelling isn't calculated again for any figure in grains, with one isotope or without four-phonon scattering.", "The grains' walls are taken to scatter every phonon.", "Wavevectors q are in the reciprocal axes of the conventional cell.", "The vibrations are calculated without spin–orbit coupling, which can shift them with such heavy atoms.", "The remaining notes are on the crystal's structure and ground state.", "The ground state's two gaps alone don't show whether spin–orbit coupling has inverted the bands.", "Without spin–orbit coupling, the gap in r²SCAN of a compound of Pb, Bi or Po can be far wider than the real one, as it is in PbTe and Bi₂Te₃."], "structure": {"cell": {"a": 6.449}, "sites": [["Y", "4a", 0, 0, 0], ["Ni", "4c", 0.25, 0.25, 0.25], ["Bi", "4b", 0.5, 0.5, 0.5]], "relaxed_in": "r²SCAN", "starting_structure": "a calculated one from the Materials Project"}, "values": {"conductivity_W_per_m_K": 3.5, "isotopically_pure_conductivity_W_per_m_K": 3.5, "conductivity_in_100_nm_grains_W_per_m_K": 2.7, "lattice_thermal_diffusivity_mm2_per_s": 1.9, "isochoric_heat_capacity_MJ_per_m3_K": 1.84, "heat_carriers": {"median_free_path_nm": 16, "median_speed_km_per_s": 2.2, "median_lifetime_ps": 6.4, "percent_of_heat_capacity_that_carries_half_the_heat": 2.6}, "frequency_below_which_heat_is_carried_cm-1": {"50%": 67, "90%": 96}, "percent_of_heat_by_frequency_cm-1": {"0 to 20": 7, "20 to 40": 19, "40 to 60": 16, "60 to 80": 31, "80 to 100": 18, "100 to 120": 1, "120 to 140": 3, "140 to 160": 3, "over 160": 2}, "percent_of_heat_by_branch": {"1": 23, "2": 35, "3": 33, "4": 2, "5": 1, "6": 3, "7 to 9": 2}, "modes_that_carry_the_most_heat": [{"branch": 3, "at": "q = (1/17, 1/17, 1/17)", "equivalent_wavevectors": 8, "frequency_cm-1": 22, "speed_km_per_s": 4.0, "lifetime_ps": 41, "percent_of_heat": 3.6}, {"branch": 3, "at": "q = (2/17, 0, 0)", "equivalent_wavevectors": 6, "frequency_cm-1": 27, "speed_km_per_s": 4.4, "lifetime_ps": 46, "percent_of_heat": 3.3}, {"branch": 3, "at": "q = (5/17, 1/17, 1/17)", "equivalent_wavevectors": 24, "frequency_cm-1": 67, "speed_km_per_s": 3.9, "lifetime_ps": 16, "percent_of_heat": 2.3}, {"branch": 3, "at": "q = (5/17, 3/17, 1/17)", "equivalent_wavevectors": 48, "frequency_cm-1": 72, "speed_km_per_s": 3.5, "lifetime_ps": 9.0, "percent_of_heat": 2.1}, {"branch": 2, "at": "q = (2/17, 2/17, 0)", "equivalent_wavevectors": 12, "frequency_cm-1": 24, "speed_km_per_s": 2.8, "lifetime_ps": 46, "percent_of_heat": 2.1}, {"branch": 2, "at": "q = (1/17, 1/17, 1/17)", "equivalent_wavevectors": 8, "frequency_cm-1": 14, "speed_km_per_s": 2.6, "lifetime_ps": 58, "percent_of_heat": 2.1}, {"branch": 1, "at": "q = (1/17, 1/17, 1/17)", "equivalent_wavevectors": 8, "frequency_cm-1": 14, "speed_km_per_s": 2.6, "lifetime_ps": 58, "percent_of_heat": 2.1}, {"branch": 2, "at": "q = (3/17, 1/17, 1/17)", "equivalent_wavevectors": 24, "frequency_cm-1": 25, "speed_km_per_s": 2.5, "lifetime_ps": 27, "percent_of_heat": 1.9}], "heat_capacity_weighted_anharmonic_linewidth_percent_of_frequency": 1.8, "cubic_forces_at_classical_thermal_displacements_percent_of_harmonic": 21, "four_phonon_percent_of_heat_carrying_phonons_scattering": 10, "tunnelling_percent_of_conductivity": 2}, "ground_state": {"method": "r²SCAN", "program": "dft", "energy_above_hull_meV_per_atom": 0, "magnetic_order": "none"}, "notes_on_the_results": {"notes": ["The conductivity would be 13% higher without four-phonon scattering, and 1% lower in the relaxation-time approximation.", "Our own correction for the longest sound waves, which phono3py's mesh samples poorly, gives 7% of the conductivity.", "A separate calculation of its harmonic spectrum, by frozen waves, found no imaginary mode at its own wavevectors."]}, "run_times": {"this_property": ["Drawing of randomly displaced supercells: 1 s on 4 vCPUs (AMD EPYC).", "r²SCAN single point, 76 runs: from 14 s (18 atoms, 12 k-points) to 77 s (30 atoms, 8 k-points) on 4 vCPUs, summing to 40 min.", "r²SCAN single point, 6 runs (30 atoms): from 25 s (16 k-points) to 65 s (3×3×3 k-mesh) on 16 vCPUs, summing to 4.1 min.", "r²SCAN DFPT permittivity and Born charges with their ground state (3 atoms, 7×7×7 k-mesh, 10×10×10 k-mesh for the field's response in a reduced basis): 95 s on 4 vCPUs (Intel Xeon).", "phono3py and FourPhonon, phonon Boltzmann transport with three-phonon scattering and randomly sampled four-phonon processes, after a fit of force constants to given forces (3 atoms, 4,913 three-phonon q-points): 69 s on 16 vCPUs (AMD EPYC).", "Together these used 4.2 vCPU-hours."]}}